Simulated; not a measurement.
{"formula": "Rb2CeSc2S6", "space_group": "C2/m", "property": "lattice thermal conductivity", "of": {"temperature_K": 600}, "method": {"name": "the phonons' Boltzmann equation with three-phonon, four-phonon and isotope scattering, and wave-like tunnelling between branches, on forces from r²SCAN+rVV10", "program": "The DFT code, phono3py 4.13 and FourPhonon 1.3, with our own scripts for the force constants", "known_error": "In our test of r²SCAN near 300 K on 7 crystals with such strongly damped phonons, it was typically a factor of 1.4 from the measured value, and mostly too low."}, "notes": ["Ce and Sc are ordered here on sites with like surroundings, over which a real sample may mix them at random. The conductivity is the ordered model's. Scattering by disorder is left out, so the disordered alloy's may be several times lower, above all where it mixes unlike masses.", "The conductivity is a mean over directions, for the perfect lattice as it is at 0 K, whether or not that survives to this temperature.", "The force constants were fitted to the forces in 128 randomly displaced supercells, with Born charges found by perturbation theory with r²SCAN.", "The strongest bonds set the cubic forces' share, which says little of a loosely held atom.", "The carriers' medians are weighted by the heat that each mode carries, and that of the free path needn't be the product of the other two. These medians follow whichever modes still carry the heat, so more scattering can raise them.", "Branches are counted from the lowest at each wavevector.", "The phonons' mesh has 810 wavevectors, and a listed mode's share of the heat is that of all its equivalent wavevectors together. The modes nearest Γ also stand for the longer waves that the mesh misses, so their shares, and those of the lowest frequencies, depend on the mesh.", "Tunnelling between branches is in the conductivity, and is left out of the shares of the heat and of the medians.", "An element's sites are numbered in the order in which the structure lists them.", "Wavevectors q are in the reciprocal axes of the conventional cell.", "The remaining notes are on the crystal's structure and ground state.", "r²SCAN leaves the 4f electron of trivalent Ce at the Fermi level, which can make an insulator a metal. A partly filled 4f shell has several states in r²SCAN, and a calculation can end in one that is up to 0.1 eV per atom above the lowest.", "The gap in r²SCAN+rVV10 is typically 20 to 30% too narrow, by our tests."], "caution": "Some of these results are doubtful; see the notes after them.", "values": {"conductivity_W_per_m_K": 1.1, "conductivity_by_axis_W_per_m_K": {"a": 1.3, "b": 1.2, "c": 0.8}, "principal_conductivities_W_per_m_K": [0.75, 1.2, 1.3], "isotopically_pure_conductivity_W_per_m_K": 1.1, "conductivity_in_100_nm_grains_W_per_m_K": 0.96, "conductivity_by_axis_within_one_100_nm_grain_W_per_m_K": {"a": 1.1, "b": 1.1, "c": 0.67}, "frequency_below_which_heat_is_carried_in_100_nm_grains_cm-1": {"50%": 54, "90%": 184}, "percent_of_heat_by_the_lowest_three_branches_in_100_nm_grains": 57, "lattice_thermal_diffusivity_mm2_per_s": 0.74, "isochoric_heat_capacity_MJ_per_m3_K": 1.49, "heat_carriers": {"median_free_path_nm": 6.7, "median_speed_km_per_s": 2.2, "median_lifetime_ps": 3.3, "percent_of_heat_capacity_that_carries_half_the_heat": 1.5}, "frequency_below_which_heat_is_carried_cm-1": {"50%": 46, "90%": 170}, "percent_of_heat_by_frequency_cm-1": {"0 to 50": 54, "50 to 100": 22, "100 to 150": 10, "150 to 200": 5, "200 to 250": 2, "250 to 300": 4, "over 300": 2}, "percent_of_heat_by_branch": {"1": 20, "2": 21, "3": 21, "4": 3, "5": 3, "6": 2, "7 to 33": 28}, "modes_that_carry_the_most_heat": [{"branch": 3, "at": "q = (1/9, 0, 0)", "equivalent_wavevectors": 2, "frequency_cm-1": 27, "speed_km_per_s": 4.6, "lifetime_ps": 17, "percent_of_heat": 2.7}, {"branch": 3, "at": "q = (0, 1/5, 0)", "equivalent_wavevectors": 2, "frequency_cm-1": 29, "speed_km_per_s": 4.8, "lifetime_ps": 14, "percent_of_heat": 2.5}, {"branch": 3, "at": "q = (0, 0, 1/9)", "equivalent_wavevectors": 2, "frequency_cm-1": 21, "speed_km_per_s": 4.2, "lifetime_ps": 22, "percent_of_heat": 2.3}, {"branch": 1, "at": "q = (1/9, 0, −1/9)", "equivalent_wavevectors": 2, "frequency_cm-1": 16, "speed_km_per_s": 2.6, "lifetime_ps": 44, "percent_of_heat": 2.0}, {"branch": 2, "at": "q = (0, 1/5, 1/9)", "equivalent_wavevectors": 4, "frequency_cm-1": 20, "speed_km_per_s": 2.7, "lifetime_ps": 18, "percent_of_heat": 1.6}, {"branch": 1, "at": "q = (0, 1/5, 1/9)", "equivalent_wavevectors": 4, "frequency_cm-1": 20, "speed_km_per_s": 3.0, "lifetime_ps": 14, "percent_of_heat": 1.5}, {"branch": 3, "at": "q = (0, 1/5, 1/9)", "equivalent_wavevectors": 4, "frequency_cm-1": 34, "speed_km_per_s": 4.6, "lifetime_ps": 5.6, "percent_of_heat": 1.5}, {"branch": 3, "at": "q = (1/9, 1/5, −1/9)", "equivalent_wavevectors": 4, "frequency_cm-1": 39, "speed_km_per_s": 4.0, "lifetime_ps": 7.3, "percent_of_heat": 1.4}], "heat_capacity_weighted_anharmonic_linewidth_percent_of_frequency": 4.1, "cubic_forces_at_classical_thermal_displacements_percent_of_harmonic": 27, "four_phonon_percent_of_heat_carrying_phonons_scattering": 13, "tunnelling_percent_of_conductivity": 19}, "structure": {"cell": {"a": 6.66, "b": 11.619, "c": 8.043, "beta": 105.92}, "sites": [["Rb", "4g", 0, 0.1653, 0], ["Ce", "2c", 0, 0, 0.5], ["Sc", "4h", 0, 0.3332, 0.5], ["S", "4i", 0.2857, 0, 0.3156], ["S", "8j", 0.2328, 0.173, 0.6835]], "relaxed_in": "r²SCAN+rVV10", "starting_structure": "a calculated one from the Alexandria database"}, "ground_state": {"method": "r²SCAN+rVV10", "program": "dft", "energy_above_hull_meV_per_atom": 19, "magnetic_order": "none"}, "notes_on_the_results": {"notes": ["The direction of the lowest principal value lies 2° from the normal to a and b.", "The conductivity would be 14% higher without four-phonon scattering, and unchanged in the relaxation-time approximation.", "Our own correction for the longest sound waves, which phono3py's mesh samples poorly, gives 9% of the conductivity.", "The grains' walls are taken to scatter every phonon. The conductivity in grains includes 0.20 W/(m K) of tunnelling, which was calculated again with the walls' scattering added to the modes' widths. The values by axis within one grain include tunnelling.", "Tunnelling isn't calculated again for the mean values without four-phonon scattering and with one isotope of each element, but is held at 0.20 W/(m K).", "By the fitted force constants, the lowest optical mode at Γ is 67 cm⁻¹, moving the atoms mostly along a, with 69% of its kinetic energy on Rb and 16% on Ce; and the lowest mode of the waves that double the cell, at q = (0, 0, 1/2), is 37 cm⁻¹, moving the atoms mostly along a, with 40% of its kinetic energy on S (25% on S2 and 14% on S1), 39% on Ce and 20% on Sc. Under 40 cm⁻¹ the fit can be off by tens of cm⁻¹, and can hide a weak instability. A mode can be low because its atoms are heavy, so these shares needn't show which atom is held most loosely.", "At 600 K its phonons are strongly damped. Heat then also shifts their frequencies, which is left out, and can change the value by a third or more.", "A separate calculation of its harmonic spectrum, by frozen waves, found no imaginary mode at its own wavevectors.", "The remaining notes are on the crystal's structure and ground state.", "Its Ce comes out tetravalent, with no moment, which is doubtful in a compound without N, O, F or Cl: in our tests Ce was trivalent in all 30 such compounds that had a gap and a measured structure, though most of their formulas ask for that. So the real crystal, if it exists, may have moments on Ce, and then a narrower gap or none, whatever the method's usual error."]}, "run_times": {"this_property": ["Drawing of randomly displaced supercells: 1 s on 4 vCPUs (AMD EPYC).", "r²SCAN+rVV10 single point, 132 runs: from 4 s (33 atoms, 6 k-points) to 39 s (55 atoms, 2×2×2 k-mesh) on 16 vCPUs, summing to 36 min.", "r²SCAN DFPT permittivity and Born charges with their ground state (11 atoms, 80 k-points, 96-point k-mesh for the field's response in a reduced basis, 560-point k-mesh for the sum of the electric susceptibility): 3.3 min on 16 vCPUs (Intel Xeon).", "phono3py and FourPhonon, phonon Boltzmann transport with three-phonon scattering and randomly sampled four-phonon processes, after a fit of force constants to given forces (11 atoms, 810 three-phonon q-points): 7.1 min on 16 vCPUs (AMD EPYC).", "Together these used 12 vCPU-hours."]}}